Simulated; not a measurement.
{"formula": "CuInTe2", "space_group": "I-42d", "property": "Seebeck coefficient against doping and temperature", "of": {"carriers": "electrons"}, "method": {"name": "Boltzmann equation at a constant relaxation time, on HSE06's bands with spin–orbit coupling, as our own script fitted them to its levels and r²SCAN's", "program": "The DFT code and BoltzTraP2 26.3.1", "known_error": "In our tests on 16 doped crystals with gaps under 1 eV in r²SCAN, it missed 66 measured coefficients by 20 μV/K in the median, and nine in ten by under 70."}, "notes": ["BoltzTraP2 interpolated the bands from 144 k-points that symmetry leaves distinct, and misses further points near the edges by about 1 meV.", "Each mass is that of one parabolic band with as many electrons and the same conductivity or Seebeck coefficient. Those are of the electrons alone, and count the undoped crystal's own among them.", "The values without an axis are for grains of all orientations side by side.", "While one sign of carrier conducts, the coefficient depends on how the relaxation time changes with energy, and not on its length. The second set of values has scattering in proportion to the density of states, which in doped crystals missed measurements by more, nearly always falling short, and sometimes had the wrong sign.", "Doping only moves the Fermi level in the static crystal's bands, which is crude at 10²¹ per cm³. Phonon drag and polarons are left out, and whether the crystal can be so doped or so heated isn't calculated.", "The remaining notes are on the crystal's structure and ground state.", "The ground state's two gaps alone don't show whether spin–orbit coupling has inverted the bands.", "r²SCAN+rVV10 puts Cu's and Ag's filled d levels too high, so such a compound's gap is typically 0.6 to 1.1 eV too narrow, and can close.", "With spin–orbit coupling a gap in r²SCAN+rVV10 is usually too narrow, unless the bands are inverted, so it needn't be nearer the real one than the gap without."], "caution": "Some of these results are doubtful; see the notes after them.", "values": {"net_doping_per_cm3": [1e+18, 1e+19, 1e+20, 1e+21], "seebeck_coefficient_microvolt_per_K": {"300 K": [-184, -61, -57, null], "600 K": [-283, -134, -111, null], "900 K": [-384, -226, -162, null]}, "seebeck_coefficient_with_scattering_by_density_of_states_microvolt_per_K": {"300 K": [-130, -21, 33, null], "600 K": [-210, -51, 54, null], "900 K": [-276, -99, 29, null]}, "seebeck_coefficient_by_axis_microvolt_per_K": {"a": {"300 K": [-184, -61, -60, null], "600 K": [-285, -136, -116, null], "900 K": [-389, -233, -170, null]}, "c": {"300 K": [-183, -59, -49, null], "600 K": [-280, -128, -95, null], "900 K": [-370, -210, -137, null]}}, "conductivity_over_relaxation_time_1e18_per_ohm_m_s": {"300 K": [0.3, 2.3, 12, null], "600 K": [0.25, 2.1, 11, null], "900 K": [0.19, 1.6, 9.7, null]}, "conductivity_over_relaxation_time_by_axis_1e18_per_ohm_m_s": {"a": {"300 K": [0.32, 2.5, 13, null], "600 K": [0.27, 2.2, 12, null], "900 K": [0.2, 1.7, 11, null]}, "c": {"300 K": [0.27, 2.0, 9.1, null], "600 K": [0.22, 1.8, 8.3, null], "900 K": [0.16, 1.3, 7.2, null]}}, "undoped_seebeck_coefficient_microvolt_per_K": {"600 K": -421, "900 K": -261}, "undoped_seebeck_coefficient_with_scattering_by_density_of_states_microvolt_per_K": {"600 K": -674, "900 K": -448}, "undoped_seebeck_coefficient_by_axis_microvolt_per_K": {"a": {"600 K": -434, "900 K": -278}, "c": {"600 K": -391, "900 K": -219}}, "undoped_conductivity_over_relaxation_time_1e18_per_ohm_m_s": {"600 K": 0.0011, "900 K": 0.026}, "undoped_conductivity_over_relaxation_time_by_axis_1e18_per_ohm_m_s": {"a": {"600 K": 0.0011, "900 K": 0.028}, "c": {"600 K": 0.00096, "900 K": 0.023}}, "undoped_carriers_of_each_sign_per_cm3": {"600 K": 3300000000000000.0, "900 K": 1e+17}, "fermi_level_above_the_conduction_band_bottom_eV": {"300 K": [0.03, 0.17, 0.4, null], "600 K": [-0.03, 0.14, 0.37, null], "900 K": [-0.13, 0.07, 0.32, null]}, "conductivity_mass_in_electron_masses": {"300 K": [0.094, 0.12, 0.24, null], "600 K": [0.11, 0.14, 0.26, null], "900 K": [0.15, 0.17, 0.29, null]}, "seebeck_mass_in_electron_masses": {"300 K": [0.083, 0.096, 0.41, null], "600 K": [0.096, 0.12, 0.44, null], "900 K": [0.15, 0.19, 0.49, null]}, "highest_power_factor_over_relaxation_time_1e10_W_per_m_K2_s": {"300 K": 6.4, "600 K": 23, "900 K": 45}, "doping_at_that_power_factor_per_cm3": {"300 K": 3e+20, "600 K": 3e+20, "900 K": 4e+20}, "seebeck_coefficient_at_that_power_factor_microvolt_per_K": {"300 K": -53, "600 K": -95, "900 K": -125}, "with_a_coefficient_of_at_least_100_microvolt_per_K": {"highest_power_factor_over_relaxation_time_1e10_W_per_m_K2_s": {"300 K": 1.1, "600 K": 21}, "doping_at_that_power_factor_per_cm3": {"300 K": 2e+18, "600 K": 3e+20}, "seebeck_coefficient_at_that_power_factor_microvolt_per_K": {"300 K": -132, "600 K": -100}}, "gap_of_these_bands_eV": 0.8}, "structure": {"cell": {"a": 6.199, "c": 12.415}, "sites": [["Cu", "4a", 0, 0, 0], ["In", "4b", 0, 0, 0.5], ["Te", "8d", 0.2156, 0.25, 0.125]], "relaxed_in": "r²SCAN+rVV10", "starting_structure": "a measured one from the Crystallography Open Database"}, "ground_state": {"method": "r²SCAN+rVV10", "program": "dft", "energy_above_hull_meV_per_atom": 0, "magnetic_order": "none"}, "notes_on_the_results": {"notes": ["The bands are r²SCAN's, corrected by a fit to HSE06's own levels at 47 k-points. Near the edges the fit misses a point that is left out of it by about 13 meV, on average.", "The bands have a gap of 0.80 eV, against a gap of 0.30 eV in r²SCAN with spin–orbit coupling. HSE06 was made self-consistent on a thin k-mesh, which can widen a narrow gap by about 0.05 eV.", "Within 0.3 eV of their bottom, the conduction bands have minima at Γ (one valley).", "The undoped values hang on the gap, and the coefficient above all on the assumption that electrons and holes have the same relaxation time. At 600 K they hold only for a perfect crystal, since a real one's defects can outnumber so few carriers. At 300 K the gap is too wide for the sums to give them.", "A null Seebeck coefficient at one doping is where the Fermi level would lie over 0.5 eV beyond the gap, which wasn't calculated.", "The highest power factor is sought among the dopings of 10¹⁷ to 10²¹ per cm³ that give the coefficient the carriers' own sign, and leave the Fermi level within 0.5 eV of the gap. At 300, 600 and 900 K it is still rising at one of those limits. At 300 and 600 K its coefficient is under 100 μV/K in size, so the carriers' own conduction of heat would leave a poor thermoelectric."]}, "run_times": {"this_property": ["r²SCAN single point, 2 runs (8 atoms): 7 s (36 k-points) and 16 s (144 k-points) on 4 vCPUs (Intel Xeon).", "r²SCAN single point with band energies, 2 runs (8 atoms, 5×5×5 k-mesh): 14 s (bands at 3 k-points) and 38 s (bands at 61 k-points) on 4 vCPUs (Intel Xeon).", "r²SCAN+SOC single point with band energies, 4 runs (8 atoms, 75 k-points): from 45 s (bands at 21 k-points) to 1.7 min (bands at 58 k-points) on 16 vCPUs, summing to 4.9 min.", "r²SCAN+SOC single point with band energies, 3 runs (8 atoms, 75 k-points): from 72 s (bands at 5 k-points) to 2.0 min (bands at 7 k-points) on 4 vCPUs (AMD EPYC), summing to 4.9 min.", "Gaussian-process model of a hybrid's correction to the bands, 4 runs: 1 to 2 s each on 4 vCPUs (Intel Xeon), summing to 5 s.", "HSE06+SOC single point with band energies, 3 runs (8 atoms, 16 k-points, light settings): from 4.7 min to 10 min (both of those: bands at 12 k-points) on 16 vCPUs, summing to 22 min.", "BoltzTraP2, band interpolation and Boltzmann transport (8 atoms, 10 bands, 144 irreducible k-points): 6 s on 4 vCPUs (Intel Xeon).", "BoltzTraP2, band interpolation and search for valleys (8 atoms, 10 bands, 144 irreducible k-points): 6 s on 4 vCPUs (Intel Xeon).", "Together these used 7.5 vCPU-hours."]}}